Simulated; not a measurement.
{"material": "amorphous Zr₀.₈Hf₀.₂O₁.₄₅N₀.₃₆ on SiGe", "family": "amorphous insulators on silicon, germanium and other cubic channels", "design": {"channel": "SiGe", "host": "Zr", "guest": "Hf", "share": 0.2, "nitrogen": 0.2}, "what": "band alignment of amorphous Zr₀.₈Hf₀.₂O₁.₄₅N₀.₃₆ and SiGe(001), as the mean of 10 stacks", "method": "A stack is periodic, with two abrupt interfaces on SiGe(001), and has no native oxide, interlayer, hydrogen or fixed charge. The insulator has just enough extra anions to take the electrons of the faces' cut bonds. The channel is an unstrained, ordered cell of eight atoms, and not a random alloy. The insulator was melted and quenched between the faces by the learned potential PET-MAD, with every mass set to 25 u, under restraints that keep the channel whole, its back bonds free of anions, the anions apart and the film unpolarised. Then r²SCAN relaxed it for up to about eight steps at one k-point, with the channel's inner planes held, and lined up the two sides by the potentials at their atoms. The insulator's edges are medians over 6 cells of the glass alone, which PET-MAD quenched and r²SCAN relaxed. They are from PBE0 with 1/ε∞ of exact exchange, in one snapshot of PET-MAD's zero-point and 300 K vibrations. The channel's edges are HSE06's at r²SCAN's lattice, with the valence edge raised as spin–orbit coupling raises r²SCAN's. The code is our DFT code, but for the channel's lattice and spin–orbit shift and the glass's ε∞, which are VASP's. The optical permittivity is from r²SCAN in VASP.", "check_against_measurements": {"summary": "This method failed its check, against internal photoemission from one group on 12 channels and photoemission from seven groups on silicon. Between channels, a change in the insulator's conduction edge over the channel's valence edge was 0.68 eV off (root mean square), where 0.5 was allowed and predicting no change gives 0.70. A change of insulator was 0.69 eV off for electrons, against 0.64, and 0.87 for holes, against 0.92. Without silica, both were about twice as far off as predicting no change. Against internal photoemission, the conduction edges of insulators other than silica lay 0.5 eV too low on silicon, on average, and 0.5 eV too high on germanium. Barriers for holes were 0.7 eV too high on average, and Al₂O₃'s and HfO₂'s on silicon 0.9 to 2.3 eV too high. Nine of the alloy channels weren't compared, SiGe among them. The channel's gap, which the barrier for electrons subtracts, is unchecked, as are the density, the permittivity and the bonds.", "properties": {}}, "caveats": ["The potential feels no long-range field, and it sets where the ions near the interface end up, and so the interface's dipole. Melting eight pairs again in r²SCAN moved their mean barriers by up to 0.7 eV, and the standard errors leave that out.", "A stack has a gap if r²SCAN gives it over 0.3 eV at its one k-point. The others are averaged in, and the mean is unsound if they are the majority.", "By our own rule, a cell is partly crystallised if its cations' strongest Bragg peak is over half a perfect crystal's. Glassy ones have 0.15 to 0.4 of it, and some lie between.", "The hybrid's gaps of these glasses can miss those of real films by about 2 eV either way. Silica's is 9.9 eV against a measured 8.9 (Afanas'ev and Stesmans, 2000)."], "percent_of_stacks_with_a_gap": 100.0, "channel_gap_ev": 0.881, "values": {"electron_barrier_ev": 1.358, "hole_barrier_ev": 2.217, "insulator_gap_ev": 4.455, "density_g_cm3": 6.052, "optical_permittivity": 5.004}, "standard_errors_of_sampling": {"electron_barrier_ev": 0.096, "hole_barrier_ev": 0.09, "insulator_gap_ev": 0.089, "density_g_cm3": 0.077, "optical_permittivity": 0.062}, "standard_deviation_between_stacks_ev": 0.24, "with_the_glass_edges_from": {"r2scan": {"electron_barrier_ev": 0.991, "hole_barrier_ev": 1.604}, "hse06": {"electron_barrier_ev": 1.324, "hole_barrier_ev": 2.143}, "dielectric_dependent_pbe0_at_rest": {"electron_barrier_ev": 1.523, "hole_barrier_ev": 2.276}}, "partly_crystallised_but_counted_with_the_rest": {"stacks": "0 of 10", "cells_of_the_glass": "0 of 6"}, "definitions": "The barrier for holes is the channel's valence edge less the insulator's, and that for electrons is the insulator's conduction edge less the channel's. By our own rule, the glass's valence edge passes over one filled level for every 20 anions, which in oxides usually puts it 0.2 to 0.7 eV under the highest, and with nitrogen can put it further. Its conduction edge passes over up to as many empty levels that are spread over fewer than ten atoms.", "run_times": ["r²SCAN and HSE06 on the channel's crystal in our DFT code (8 atoms): 40 s on 16 vCPUs (AMD EPYC).", "melt, quench and vibrations of the glass with PET-MAD, 6 runs (99 atoms): 748 to 872 s each on 4 vCPUs (Intel Xeon).", "r²SCAN relaxation of the glass in our DFT code, 6 runs (99 atoms): 153 to 551 s each on 16 vCPUs (AMD EPYC, Intel Xeon).", "levels of the glass in our DFT code, once with HSE06 and twice with dielectric-dependent PBE0, 6 runs (99 atoms): 243 to 441 s each on 16 vCPUs (AMD EPYC).", "melt and quench of the insulator on the channel with PET-MAD, 10 runs (218 atoms): 1,100 to 1,561 s each on 16 vCPUs (AMD EPYC).", "r²SCAN relaxation of the stack in our DFT code, 10 runs (218 atoms): 206 to 440 s each on 16 vCPUs (AMD EPYC, Intel Xeon)."]}